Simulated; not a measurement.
{"material": "P6₃/mcm Hf₅Si₃(10-10) on Fm-3m NbN(100)", "family": "joints between two conductors", "design": {"substrate": "NbN", "film": "Hf5Si3", "fit": 1}, "method": "One abrupt interface between two stoichiometric slabs in vacuum, at 0 K, with the film strained to the substrate. Indices are on the axes of each space group's standard setting. Each crystal was relaxed beforehand in r²SCAN+rVV10 in VASP. The learned potential PET-MAD ranked its faces and endings, and with D3 chose the arrangement, and but for magnetic metals and some other magnets set the film's thinning and inner displacements and each slab's far face, which DFT holds as they are. r²SCAN+rVV10 in our DFT code (PAW, 480 eV, dipole correction) relaxed up to 6 Å on each side of the interface, and the same atoms of each slab alone, for up to three pairs of endings. The values are those of the pair with the highest work of separation less the cost of its two cuts, which is the potential's less what the bare slabs gain in DFT.", "check_against_measurements": {"summary": "The works were compared with published values for 30 pairs. The 6 pairs of solid elements, whose values rest on estimated surface energies, were 0.27 J/m² off (root mean square), but the 24 of a metal on a carbide, nitride or boride, mostly measured as liquid drops and then raised by 28% (the median by which the solid metals' calculated surface energies exceed their liquids' measured surface tensions), were 1.3 J/m² too high on average, and their differences hardly beat predicting none (1.15 against 1.26 J/m²). The work functions of 41 faces, nearly all of elements, were 0.31 eV off, and 0.11 eV too low on average. Works between other compounds, and the distance, are unchecked. About a fifth of the library was added after this comparison: most of its magnets, ordered alloys and semimetals, every crystal of over 24 atoms, and those with Pr, Nd or a noble gas.", "properties": {"work of separation": {"bar": "missed, with an error in a change of 1.18 J/m², against a bar of 0.45 and 1.44 for predicting no change", "least_change_taken_as_resolved": "1.45 J/m²"}, "contact potential": {"bar": "missed, with an error in a change of 0.41 eV, against a bar of 0.30 and 0.82 for predicting no change", "least_change_taken_as_resolved": "0.45 eV"}}}, "warnings": ["Nothing tests how far the two crystals would react in time, or whether this interface could be grown. Other faces, endings or oxygen contents can give very different values."], "substrate": {"formula": "NbN", "space_group": "Fm-3m", "lattice_lengths_A": [4.404, 4.404, 4.404], "face": "(100)", "cells_in_the_ending": 1, "outer_planes_before_relaxing": "NbN, NbN at 2.2 Å", "on_the_relaxed_bare_face": "each element's outermost atom lies at a depth of 0.0 Å for N and 0.4 Å for Nb", "bare_work_function_eV": 3.16}, "film": {"formula": "Hf5Si3", "space_group": "P6_3/mcm", "lattice_lengths_A": [7.846, 7.846, 5.456], "face": "(10-10)", "cells_in_the_ending": 1, "outer_planes_before_relaxing": "Hf₂, Hf₂ at 0.5 Å, Si₂ at 0.9 Å, Si₂ at 2.4 Å", "on_the_relaxed_bare_face": "each element's outermost atom lies at a depth of 0.0 Å for Hf and 0.5 Å for Si", "note": "The lattice lengths are the unstrained crystal's, and the bare levels the strained film's.", "bare_work_function_eV": 3.72}, "fit": "2 cells of Hf₅Si₃(10-10) on 9 of NbN(100), with [1-21-3] along [011], in 87.3 Å² and 172 atoms; the film is strained by +4.4% and −2.3% in the plane and −0.2% along its normal", "values": {"work_of_separation_J_per_m2": 3.34, "shortest_distance_across_A": 2.09, "contact_potential_eV": 0.55}, "standard_errors": {}, "definitions": {"work_of_separation_J_per_m2": "The energy to part the interface into two relaxed slabs, with the film still strained.", "shortest_distance_across_A": "The shortest distance between an atom of the substrate and one of the film.", "contact_potential_eV": "The film's work function less the substrate's, on the bare faces that join."}, "search": ["the learned potential PET-MAD, with D3's dispersion, relaxed 30 placings of 3 pairs of endings, and has a work of separation of 3.30 J/m² for this one", "NbN ends, before relaxing and in one cell of its face, in NbN, NbN at 2.2 Å", "Hf₅Si₃ ends, before relaxing and in one cell of its face, in Hf₂, Hf₂ at 0.5 Å, Si₂ at 0.9 Å, Si₂ at 2.4 Å"], "other_endings": ["in the same DFT with Hf₅Si₃ ending in Hf₂Si₂, Hf₂ at 1.7 Å, Hf₂ at 2.3 Å, Si₂ at 2.7 Å, which ranks 0.71 J/m² behind: contact potential +0.70 eV and work of separation 2.63 J/m², with a bare work function of 3.86 eV for Hf₅Si₃ and Hf–N nearest across (its joined cell's furthest atom, of Si, moved 0.57 Å)", "in the same DFT with Hf₅Si₃ ending in Si₂, Hf₂ at 0.4 Å, Hf₂ at 0.9 Å, Hf₂Si₂ at 2.7 Å, which ranks 0.81 J/m² behind: contact potential +1.39 eV and work of separation 2.50 J/m², with a bare work function of 4.55 eV for Hf₅Si₃ and Hf–N nearest across (its joined cell's furthest atom, of Hf, moved 0.78 Å)"], "bonding": "shortest distance across 2.09 Å (Hf–N, the film's atom first); contacts within 1.17 times their covalent radii and 0.7 Å of both atoms' shortest: Hf–N 9.2 per nm² at 2.09–2.82 Å, Hf–Nb 5.7 per nm² at 2.88–3.40 Å, Si–Nb 4.6 per nm² at 2.98–3.12 Å", "structure": {"cell_A": [[-9.343, 0.0, 0.0], [-3.114, -9.343, 0.0], [0.0, 0.0, 38.4]], "symbols": "Nb N Nb N Nb N Nb N Nb N Nb N Nb N Nb N Nb N Nb N Nb N Nb N Nb N Nb N Nb N Nb N Nb N Nb N Nb N Nb N Nb N Nb N Nb N Nb N Nb N Nb N Nb N Nb N Nb N Nb N Nb N Nb N Nb N Nb N Nb N Nb N Nb N Nb N Nb N Nb N Nb N Nb N Nb N Nb N Nb N Nb N Nb N Nb N Nb N Nb N Nb N Nb N Nb N Nb N Hf Hf Si Si Hf Hf Hf Hf Si Si Si Si Hf Hf Hf Hf Hf Hf Si Si Hf Hf Hf Hf Si Si Si Si Hf Hf Hf Hf Hf Hf Si Si Hf Hf Hf Hf Si Si Si Si Hf Hf Hf Hf Hf Hf Si Si Hf Hf Hf Hf Si Si Si Si Hf Hf Hf Hf", "substrate_atoms": 108, "positions_from_the_learned_potential_A": [[-7.78, -4.67, 6.96], [-9.34, -6.23, 6.68], [-9.34, -6.23, 8.88], [-7.78, -4.67, 9.07], [-7.79, -4.67, 11.23], [-9.34, -6.23, 11.23], [-9.31, -6.2, 13.36], [-7.67, -4.89, 13.53], [-7.72, -4.64, 15.78], [-9.23, -6.28, 15.67], [-9.45, -6.47, 17.95], [-7.77, -4.91, 17.89], [-7.78, -1.56, 6.96], [-9.34, -3.11, 6.68], [-9.34, -3.11, 8.88], [-7.78, -1.56, 9.07], [-7.79, -1.56, 11.23], [-9.34, -3.11, 11.23], [-9.23, -3.34, 13.36], [-7.74, -1.73, 13.55], [-7.75, -1.71, 15.8], [-9.38, -3.18, 15.66], [-9.12, -3.06, 17.94], [-7.63, -1.6, 18.13], [-4.67, -4.67, 6.96], [-6.22, -6.23, 6.68], [-6.23, -6.23, 8.88], [-4.67, -4.67, 9.07], [-4.67, -4.67, 11.23], [-6.23, -6.23, 11.23], [-6.02, -6.3, 13.45], [-4.51, -4.67, 13.48], [-4.69, -4.84, 15.69], [-6.3, -6.35, 15.71], [-6.03, -6.5, 17.98], [-4.59, -4.75, 17.9], [-4.67, -1.56, 6.96], [-6.22, -3.11, 6.68], [-6.23, -3.11, 8.88], [-4.67, -1.56, 9.07], [-4.67, -1.56, 11.23], [-6.23, -3.11, 11.23], [-6.25, -3.34, 13.34], [-4.79, -1.69, 13.39], [-4.51, -1.58, 15.55], [-6.08, -3.14, 15.53], [-6.24, -3.35, 17.74], [-4.71, -1.64, 17.74], [-7.78, -7.79, 6.96], [-9.34, -9.34, 6.68], [-9.34, -9.34, 8.88], [-7.78, -7.78, 9.07], [-7.79, -7.79, 11.23], [-6.23, 0.0, 11.23], [-6.3, -0.08, 13.33], [-7.73, -7.87, 13.45], [-7.81, -7.92, 15.71], [-6.22, -0.14, 15.51], [-6.22, -0.14, 17.71], [-7.73, -7.95, 17.88], [-10.89, -4.67, 6.96], [-3.11, -6.23, 6.68], [-3.11, -6.23, 8.88], [-10.9, -4.67, 9.07], [-10.9, -4.67, 11.23], [-3.11, -6.23, 11.23], [-3.14, -6.4, 13.36], [-1.61, -4.73, 13.51], [-10.83, -4.81, 15.8], [-3.01, -6.27, 15.55], [-3.02, -6.21, 17.75], [-10.81, -4.62, 17.9], [-1.55, -1.56, 6.96], [-3.11, -3.11, 6.68], [-3.11, -3.11, 8.88], [-1.56, -1.56, 9.07], [-1.56, -1.56, 11.23], [-3.11, -3.11, 11.23], [-3.03, -3.04, 13.46], [-1.31, -1.64, 13.42], [-1.63, -1.63, 15.59], [-3.09, -3.28, 15.73], [-3.16, -2.97, 18.01], [-1.46, -1.57, 17.8], [-4.67, -7.79, 6.96], [-6.22, -9.34, 6.68], [-6.23, -9.34, 8.88], [-4.67, -7.78, 9.07], [-4.67, -7.79, 11.23], [-3.11, 0.0, 11.23], [-3.09, -0.27, 13.37], [-4.65, -8.05, 13.35], [-4.59, -7.71, 15.49], [-6.12, -9.27, 15.46], [-3.1, -0.16, 17.57], [-4.56, -7.91, 17.66], [-10.89, -7.79, 6.96], [-12.45, -9.34, 6.68], [-12.46, -9.34, 8.88], [-10.9, -7.78, 9.07], [-10.9, -7.79, 11.23], [-9.34, 0.0, 11.23], [-9.12, -0.04, 13.34], [-10.79, -7.76, 13.59], [-10.82, -7.83, 15.84], [-9.31, -0.08, 15.52], [-9.22, -0.01, 17.69], [-10.95, -7.93, 18.19], [-3.92, -2.47, 31.63], [-5.28, -7.02, 31.63], [-2.97, -8.77, 31.72], [-6.23, -0.73, 31.71], [-1.49, -0.66, 30.06], [-7.71, -8.84, 30.06], [-4.6, -4.75, 29.47], [-3.04, -7.09, 29.45], [-5.73, -7.32, 29.07], [-3.47, -2.18, 29.07], [-3.47, -9.19, 27.61], [-5.73, -0.31, 27.61], [-7.72, -7.09, 27.19], [-3.04, -0.08, 27.22], [-4.59, -6.53, 26.66], [-4.61, -2.97, 26.66], [-0.68, -0.11, 24.96], [-5.41, -0.05, 24.96], [-2.97, -1.7, 24.96], [-6.24, -7.79, 24.96], [-4.6, -2.95, 23.26], [-4.6, -6.54, 23.27], [-7.71, -7.06, 22.76], [-3.04, -0.08, 22.64], [-5.76, -0.27, 22.31], [-3.44, -9.25, 22.31], [-3.41, -2.38, 20.84], [-5.77, -7.14, 20.83], [-7.72, -0.08, 20.31], [-6.1, -2.31, 20.45], [-7.72, -8.61, 19.97], [-1.49, -0.89, 19.95], [-10.15, -7.15, 31.63], [-8.4, -2.35, 31.63], [-6.08, -4.1, 31.72], [-3.12, -5.4, 31.71], [-7.72, -5.34, 30.06], [-1.48, -4.17, 30.06], [-7.72, -0.08, 29.47], [-6.16, -2.42, 29.45], [-8.85, -2.65, 29.07], [-9.7, -6.85, 29.07], [-6.59, -4.52, 27.61], [-2.61, -4.98, 27.61], [-1.49, -2.41, 27.19], [-9.27, -4.75, 27.22], [-7.71, -1.86, 26.66], [-10.84, -7.65, 26.66], [-6.9, -4.78, 24.96], [-2.3, -4.72, 24.96], [-9.19, -6.37, 24.96], [-9.35, -3.12, 24.96], [-10.85, -7.65, 23.26], [-7.7, -1.86, 23.25], [-1.49, -2.44, 22.76], [-9.27, -4.75, 22.75], [-2.69, -4.99, 22.33], [-6.52, -4.5, 22.32], [-9.68, -6.78, 20.86], [-8.86, -2.72, 20.85], [-4.61, -4.76, 20.15], [-3.08, -7.18, 20.49], [-1.5, -4.39, 20.02], [-7.71, -5.11, 20.02]], "relaxed_positions_A": [[-7.78, -4.67, 6.96], [-9.34, -6.23, 6.68], [-9.34, -6.23, 8.88], [-7.78, -4.67, 9.07], [-7.79, -4.67, 11.23], [-9.34, -6.23, 11.23], [-9.32, -6.09, 13.36], [-7.75, -4.73, 13.59], [-7.75, -4.62, 15.88], [-9.34, -6.16, 15.73], [-9.57, -6.3, 17.95], [-7.83, -4.88, 17.97], [-7.78, -1.56, 6.96], [-9.34, -3.11, 6.68], [-9.34, -3.11, 8.88], [-7.78, -1.56, 9.07], [-7.79, -1.56, 11.23], [-9.34, -3.11, 11.23], [-9.29, -3.18, 13.35], [-7.8, -1.57, 13.51], [-7.78, -1.5, 15.77], [-9.32, -3.11, 15.68], [-9.1, -3.01, 17.9], [-7.73, -1.42, 18.12], [-4.67, -4.67, 6.96], [-6.22, -6.23, 6.68], [-6.23, -6.23, 8.88], [-4.67, -4.67, 9.07], [-4.67, -4.67, 11.23], [-6.23, -6.23, 11.23], [-6.13, -6.2, 13.4], [-4.61, -4.56, 13.46], [-4.68, -4.74, 15.67], [-6.32, -6.22, 15.67], [-6.11, -6.36, 17.9], [-4.64, -4.62, 17.89], [-4.67, -1.56, 6.96], [-6.22, -3.11, 6.68], [-6.23, -3.11, 8.88], [-4.67, -1.56, 9.07], [-4.67, -1.56, 11.23], [-6.23, -3.11, 11.23], [-6.32, -3.19, 13.38], [-4.85, -1.55, 13.42], [-4.61, -1.47, 15.61], [-6.18, -3.05, 15.57], [-6.35, -3.22, 17.76], [-4.79, -1.58, 17.84], [-7.78, -7.79, 6.96], [-9.34, -9.34, 6.68], [-9.34, -9.34, 8.88], [-7.78, -7.78, 9.07], [-7.79, -7.79, 11.23], [-6.23, 0.0, 11.23], [-6.37, 0.09, 13.32], [-7.77, -7.78, 13.45], [-7.82, -7.78, 15.75], [-6.21, 0.02, 15.52], [-6.2, -0.12, 17.7], [-7.82, -7.83, 17.92], [-10.89, -4.67, 6.96], [-3.11, -6.23, 6.68], [-3.11, -6.23, 8.88], [-10.9, -4.67, 9.07], [-10.9, -4.67, 11.23], [-3.11, -6.23, 11.23], [-3.19, -6.24, 13.4], [-1.63, -4.61, 13.51], [-10.93, -4.61, 15.82], [-3.01, -6.2, 15.58], [-3.04, -6.12, 17.77], [-10.87, -4.45, 17.93], [-1.55, -1.56, 6.96], [-3.11, -3.11, 6.68], [-3.11, -3.11, 8.88], [-1.56, -1.56, 9.07], [-1.56, -1.56, 11.23], [-3.11, -3.11, 11.23], [-3.09, -2.91, 13.37], [-1.38, -1.51, 13.48], [-1.55, -1.59, 15.71], [-3.17, -3.14, 15.64], [-3.14, -2.83, 17.85], [-1.41, -1.45, 17.9], [-4.67, -7.79, 6.96], [-6.22, -9.34, 6.68], [-6.23, -9.34, 8.88], [-4.67, -7.78, 9.07], [-4.67, -7.79, 11.23], [-3.11, 0.0, 11.23], [-3.14, -0.2, 13.4], [-4.72, -7.9, 13.34], [-4.64, -7.6, 15.48], [-6.14, -9.22, 15.51], [-3.16, -0.09, 17.61], [-4.64, -7.78, 17.66], [-10.89, -7.79, 6.96], [-12.45, -9.34, 6.68], [-12.46, -9.34, 8.88], [-10.9, -7.78, 9.07], [-10.9, -7.79, 11.23], [-9.34, 0.0, 11.23], [-9.18, 0.12, 13.36], [-10.86, -7.6, 13.58], [-10.85, -7.78, 15.82], [-9.39, 0.02, 15.53], [-9.32, 0.22, 17.68], [-10.96, -7.86, 18.24], [-3.93, -2.33, 31.68], [-5.29, -6.88, 31.68], [-2.97, -8.63, 31.77], [-6.24, -0.58, 31.77], [-1.5, -0.52, 30.11], [-7.72, -8.69, 30.11], [-4.61, -4.61, 29.52], [-3.05, -6.94, 29.5], [-5.74, -7.18, 29.12], [-3.47, -2.03, 29.12], [-3.48, -9.05, 27.66], [-5.73, -0.17, 27.66], [-7.72, -6.94, 27.24], [-3.05, 0.07, 27.27], [-4.6, -6.38, 26.71], [-4.61, -2.83, 26.71], [-0.68, 0.03, 25.01], [-5.42, 0.1, 25.01], [-2.97, -1.56, 25.01], [-6.25, -7.65, 25.01], [-4.63, -2.79, 23.32], [-4.6, -6.4, 23.32], [-7.7, -6.91, 22.8], [-3.05, 0.07, 22.68], [-5.78, -0.12, 22.35], [-3.44, -9.1, 22.36], [-3.46, -2.18, 20.88], [-5.75, -7.05, 20.85], [-7.73, 0.07, 20.31], [-6.11, -2.15, 20.43], [-7.75, -8.45, 19.99], [-1.47, -0.77, 19.98], [-10.16, -7.0, 31.68], [-8.41, -2.21, 31.68], [-6.09, -3.96, 31.77], [-3.13, -5.26, 31.77], [-7.72, -5.19, 30.11], [-1.49, -4.02, 30.11], [-7.72, 0.06, 29.52], [-6.17, -2.27, 29.5], [-8.85, -2.51, 29.12], [-9.7, -6.7, 29.12], [-6.59, -4.38, 27.66], [-2.62, -4.84, 27.66], [-1.49, -2.27, 27.24], [-9.28, -4.61, 27.27], [-7.71, -1.71, 26.71], [-10.84, -7.5, 26.71], [-6.91, -4.64, 25.01], [-2.3, -4.57, 25.01], [-9.2, -6.23, 25.01], [-9.36, -2.98, 25.01], [-10.86, -7.48, 23.31], [-7.7, -1.73, 23.29], [-1.51, -2.29, 22.8], [-9.28, -4.61, 22.78], [-2.71, -4.82, 22.37], [-6.52, -4.37, 22.36], [-9.69, -6.66, 20.9], [-8.88, -2.56, 20.89], [-4.63, -4.62, 20.1], [-3.06, -7.03, 20.52], [-1.52, -4.26, 20.03], [-7.73, -4.97, 20.06]], "largest_force_eV_per_A": 0.106}, "run_times": ["structure search with the learned potential PET-MAD and D3 (172 atoms): 499 s on 16 vCPUs (AMD EPYC).", "r²SCAN+rVV10 relaxation of a slab in our DFT code, 7 runs (64 to 172 atoms): 59 to 1,814 s each on 16 vCPUs (AMD EPYC).", "r²SCAN+rVV10 single point of a slab in our DFT code, 6 runs (64 to 172 atoms): 72 to 634 s each on 16 vCPUs (AMD EPYC).", "r²SCAN+rVV10 single point of a slab in our DFT code (172 atoms): 222 s on 60 vCPUs (Intel Xeon)."]}